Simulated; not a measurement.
{"material": "amorphous B₀.₆Ta₀.₄O₁.₉ on 4H-SiC", "family": "amorphous insulators on GaN and silicon carbide", "design": {"channel": "4H-SiC", "host": "B", "guest": "Ta", "share": 0.4, "nitrogen": 0}, "what": "one cell of amorphous B₀.₆Ta₀.₄O₁.₉", "formula": "Ta16B24O76", "method": "Quenched from the melt with the learned potential PET-MAD, which also gave the vibrations, and relaxed with its cell in r²SCAN (our DFT code). The gap with vibrations is from one snapshot, so its difference from the gap at rest is noisy. A gap is at Γ. It passes over one filled level for every 20 anions, and up to as many empty ones that are spread over fewer than ten atoms. The optical permittivity is from r²SCAN in VASP.", "check_against_measurements": {"summary": "Barriers for holes were compared with 18 photoemission values from three groups, mostly of simple oxides on GaN. A change of insulator within one group's values was 0.63 eV off, against 1.03 eV for predicting no change, but among the metal oxides alone it was hardly better than predicting no change. Barriers for electrons failed the same check (1.6 eV off, no better than no change), and oxynitrides, the interface's own dipole and the other properties are unchecked.", "properties": {"barrier for holes": {"bar": "missed, with an error in a change of 0.63 eV, where 0.5 was allowed and predicting no change gives 1.03", "least_change_taken_as_resolved": "0.65 eV"}}, "failed": {"barrier for electrons": "an error in a change of 1.63 eV, against a bar of 0.50 and 1.60 for predicting no change"}}, "caveats": ["The hybrid's gaps of these glasses can miss those of real films by about 2 eV either way. Silica's is 9.9 eV against a measured 8.9 (Afanas'ev and Stesmans, 2000), and MgO's barriers on GaN are 2.3 eV for holes and 0.1 for electrons, against a measured 1.2 and 2.8 (Supardan and colleagues, 2019)."], "caution": "Some of these results are doubtful; see the notes after them.", "quench_ps": 14.1, "partly_crystallised": false, "density_g_cm3": 4.094, "optical_permittivity_zz": 2.854, "gap_ev": {"r2scan": 4.243, "hse06": 5.372, "dielectric_dependent_pbe0": 7.115, "dielectric_dependent_pbe0_with_vibrations": 6.559}, "cations": {"B": {"anions_around": 3.042, "median_bond_angstrom": 1.365}, "Ta": {"anions_around": 5.375, "median_bond_angstrom": 1.926}}, "largest_force_left_ev_angstrom": 0.064, "structure_from_learned_potential": {"lattice_angstrom": [[11.985, 0.0, 0.0], [0.0, 11.985, 0.0], [0.0, 0.0, 11.985]], "sites_fractional": [["B", 0.6696, 0.3689, 0.1673], ["O", 0.8797, 0.9522, 0.8223], ["O", 0.0649, 0.927, 0.93], ["O", 0.5392, 0.4011, 0.8911], ["O", 0.092, 0.2602, 0.6638], ["O", 0.8341, 0.3516, 0.8663], ["B", 0.6631, 0.753, 0.1204], ["B", 0.5734, 0.337, 0.9861], ["O", 0.3859, 0.9165, 0.4364], ["Ta", 0.2204, 0.8618, 0.458], ["O", 0.314, 0.694, 0.8078], ["O", 0.9723, 0.7782, 0.0667], ["Ta", 0.4186, 0.46, 0.599], ["Ta", 0.263, 0.6435, 0.2402], ["O", 0.1319, 0.3487, 0.3896], ["O", 0.7307, 0.4935, 0.4379], ["O", 0.5332, 0.0314, 0.1405], ["Ta", 0.1245, 0.4028, 0.7094], ["O", 0.244, 0.9831, 0.5654], ["O", 0.1933, 0.1601, 0.8308], ["B", 0.5583, 0.9268, 0.1818], ["B", 0.9408, 0.3862, 0.8795], ["O", 0.478, 0.2821, 0.0527], ["O", 0.9424, 0.7519, 0.8596], ["B", 0.765, 0.4861, 0.3296], ["B", 0.6596, 0.0313, 0.6773], ["O", 0.2718, 0.7548, 0.3543], ["O", 0.1142, 0.94, 0.3741], ["O", 0.7125, 0.7976, 0.8395], ["O", 0.9945, 0.4396, 0.795], ["O", 0.6369, 0.2386, 0.9441], ["O", 0.4249, 0.6455, 0.2481], ["O", 0.9036, 0.7568, 0.2444], ["O", 0.0851, 0.5407, 0.62], ["Ta", 0.1893, 0.1167, 0.6773], ["Ta", 0.4168, 0.9874, 0.6057], ["O", 0.9668, 0.594, 0.1415], ["O", 0.6408, 0.4015, 0.0647], ["O", 0.8744, 0.845, 0.413], ["B", 0.837, 0.9393, 0.3613], ["B", 0.948, 0.7045, 0.1541], ["O", 0.6052, 0.7209, 0.685], ["Ta", 0.3563, 0.2194, 0.4359], ["O", 0.1953, 0.525, 0.3222], ["O", 0.2389, 0.7947, 0.9638], ["O", 0.611, 0.6761, 0.1851], ["Ta", 0.7454, 0.2236, 0.8367], ["B", 0.6684, 0.3847, 0.6468], ["O", 0.4218, 0.6106, 0.5694], ["O", 0.288, 0.5682, 0.0995], ["B", 0.3787, 0.5508, 0.0343], ["B", 0.5052, 0.6351, 0.1685], ["Ta", 0.8288, 0.8147, 0.9409], ["Ta", 0.1184, 0.8521, 0.0546], ["O", 0.7447, 0.4681, 0.6312], ["B", 0.4578, 0.4732, 0.8656], ["O", 0.4508, 0.1181, 0.5055], ["O", 0.966, 0.4028, 0.1886], ["Ta", 0.4433, 0.6966, 0.7149], ["B", 0.1696, 0.4154, 0.3032], ["B", 0.6182, 0.7533, 0.794], ["O", 0.4827, 0.5867, 0.0681], ["B", 0.9293, 0.7615, 0.3543], ["O", 0.1623, 0.8091, 0.7806], ["O", 0.9042, 0.9951, 0.2851], ["O", 0.3707, 0.4996, 0.9341], ["O", 0.3437, 0.0741, 0.7136], ["O", 0.5142, 0.8939, 0.282], ["O", 0.8645, 0.5307, 0.2989], ["O", 0.3988, 0.8321, 0.6455], ["O", 0.2521, 0.2016, 0.5517], ["O", 0.5607, 0.3934, 0.6099], ["O", 0.9953, 0.3604, 0.9763], ["O", 0.5215, 0.7405, 0.8538], ["O", 0.2277, 0.1812, 0.3378], ["O", 0.8644, 0.1356, 0.9057], ["Ta", 0.5226, 0.187, 0.1642], ["O", 0.6246, 0.8621, 0.1181], ["O", 0.3927, 0.3691, 0.4643], ["Ta", 0.0475, 0.0509, 0.2748], ["Ta", 0.0109, 0.6648, 0.5621], ["O", 0.7089, 0.0847, 0.7618], ["O", 0.6977, 0.4372, 0.2524], ["O", 0.1539, 0.7569, 0.5458], ["O", 0.4558, 0.5222, 0.7577], ["O", 0.8306, 0.9635, 0.0052], ["O", 0.6578, 0.2538, 0.197], ["O", 0.7156, 0.014, 0.5766], ["O", 0.1948, 0.3566, 0.844], ["O", 0.755, 0.73, 0.0569], ["O", 0.4379, 0.2054, 0.2892], ["O", 0.552, 0.9963, 0.6869], ["O", 0.1615, 0.7379, 0.1667], ["O", 0.6977, 0.2903, 0.7], ["B", 0.8609, 0.0239, 0.9124], ["B", 0.9311, 0.5071, 0.2089], ["O", 0.0046, 0.6942, 0.4031], ["O", 0.7351, 0.9821, 0.3835], ["O", 0.0709, 0.0117, 0.6959], ["O", 0.8685, 0.5941, 0.5487], ["B", 0.7816, 0.521, 0.5379], ["O", 0.1822, 0.3709, 0.199], ["B", 0.193, 0.2541, 0.895], ["B", 0.2399, 0.7664, 0.8522], ["Ta", 0.0211, 0.8782, 0.7726], ["B", 0.4897, 0.9103, 0.3901], ["O", 0.2774, 0.425, 0.6527], ["O", 0.0424, 0.1662, 0.3894], ["O", 0.1838, 0.2477, 0.008], ["O", 0.1269, 0.9726, 0.1555], ["B", 0.6745, 0.9731, 0.4802], ["O", 0.9673, 0.7862, 0.6505], ["O", 0.5682, 0.9288, 0.4741], ["Ta", 0.07, 0.3071, 0.104], ["B", 0.1327, 0.2339, 0.3773], ["O", 0.0264, 0.1712, 0.1667]]}, "structure_after_r2scan": {"lattice_angstrom": [[12.564, -0.127, 0.075], [-0.127, 11.52, 0.123], [0.075, 0.123, 12.25]], "sites_fractional": [["B", 0.673, 0.4084, 0.1736], ["O", 0.8875, 0.9462, 0.8066], ["O", 0.0572, 0.9249, 0.9205], ["O", 0.5474, 0.4067, 0.9036], ["O", 0.0968, 0.2543, 0.6672], ["O", 0.8389, 0.364, 0.8403], ["B", 0.6618, 0.7734, 0.1231], ["B", 0.5907, 0.3459, 0.9958], ["O", 0.3884, 0.9013, 0.4484], ["Ta", 0.2183, 0.8717, 0.4415], ["O", 0.3181, 0.6993, 0.8286], ["O", 0.9634, 0.7806, 0.0606], ["Ta", 0.4188, 0.4673, 0.6166], ["Ta", 0.2553, 0.65, 0.2182], ["O", 0.2054, 0.3192, 0.3598], ["O", 0.7389, 0.5099, 0.431], ["O", 0.5564, 0.0525, 0.2066], ["Ta", 0.1329, 0.3991, 0.7136], ["O", 0.2479, 0.9842, 0.5579], ["O", 0.1859, 0.1384, 0.8275], ["B", 0.5774, 0.9366, 0.2233], ["B", 0.9419, 0.3893, 0.8645], ["O", 0.5048, 0.2784, 0.0637], ["O", 0.9349, 0.7396, 0.8591], ["B", 0.7777, 0.5036, 0.3272], ["B", 0.6463, 0.0371, 0.6886], ["O", 0.257, 0.7693, 0.3284], ["O", 0.1021, 0.9408, 0.3686], ["O", 0.7139, 0.7926, 0.8447], ["O", 0.0065, 0.4461, 0.7895], ["O", 0.6616, 0.2553, 0.9546], ["O", 0.4075, 0.678, 0.2121], ["O", 0.9194, 0.7601, 0.2434], ["O", 0.0988, 0.5291, 0.6052], ["Ta", 0.1908, 0.1089, 0.6734], ["Ta", 0.4136, 0.9919, 0.6062], ["O", 0.9473, 0.5894, 0.1345], ["O", 0.6479, 0.4239, 0.0686], ["O", 0.8725, 0.8164, 0.4175], ["B", 0.8307, 0.9192, 0.3833], ["B", 0.9442, 0.7051, 0.1498], ["O", 0.5991, 0.7268, 0.6992], ["Ta", 0.3546, 0.2336, 0.443], ["O", 0.2076, 0.5125, 0.2939], ["O", 0.2324, 0.809, 0.9657], ["O", 0.589, 0.6913, 0.154], ["Ta", 0.7448, 0.2318, 0.8332], ["B", 0.6629, 0.3936, 0.6463], ["O", 0.4188, 0.624, 0.593], ["O", 0.28, 0.5644, 0.0851], ["B", 0.3682, 0.541, 0.0257], ["B", 0.4868, 0.6547, 0.139], ["Ta", 0.8286, 0.8131, 0.9376], ["Ta", 0.1074, 0.8533, 0.045], ["O", 0.7489, 0.4626, 0.6185], ["B", 0.46, 0.4642, 0.8777], ["O", 0.4468, 0.1289, 0.5023], ["O", 0.9497, 0.3893, 0.1748], ["Ta", 0.4448, 0.703, 0.7391], ["B", 0.1878, 0.3979, 0.2742], ["B", 0.6178, 0.7588, 0.8045], ["O", 0.4661, 0.5897, 0.0501], ["B", 0.9372, 0.7497, 0.3525], ["O", 0.1536, 0.783, 0.7915], ["O", 0.8889, 0.9934, 0.3143], ["O", 0.3681, 0.4689, 0.9396], ["O", 0.3377, 0.0772, 0.7091], ["O", 0.5253, 0.8788, 0.3074], ["O", 0.8842, 0.5132, 0.3078], ["O", 0.4005, 0.8407, 0.6689], ["O", 0.2521, 0.2095, 0.5544], ["O", 0.5621, 0.417, 0.6153], ["O", 0.9803, 0.3529, 0.9638], ["O", 0.5253, 0.7551, 0.8667], ["O", 0.2577, 0.1278, 0.3539], ["O", 0.8702, 0.1429, 0.8738], ["Ta", 0.5309, 0.2126, 0.1968], ["O", 0.6474, 0.8871, 0.1543], ["O", 0.3943, 0.3875, 0.4839], ["Ta", 0.0253, 0.0375, 0.2629], ["Ta", 0.0219, 0.6531, 0.5516], ["O", 0.6964, 0.082, 0.7753], ["O", 0.7133, 0.4929, 0.2378], ["O", 0.1567, 0.7596, 0.5283], ["O", 0.4573, 0.5238, 0.7756], ["O", 0.832, 0.9717, 0.9828], ["O", 0.652, 0.2992, 0.2276], ["O", 0.705, 0.0039, 0.5967], ["O", 0.1837, 0.3415, 0.8498], ["O", 0.7512, 0.7489, 0.0633], ["O", 0.4292, 0.2556, 0.2952], ["O", 0.5387, 0.0244, 0.6877], ["O", 0.1433, 0.7253, 0.1486], ["O", 0.6789, 0.2966, 0.7081], ["B", 0.8652, 0.0272, 0.8865], ["B", 0.9268, 0.4968, 0.205], ["O", 0.0142, 0.684, 0.3949], ["O", 0.731, 0.9494, 0.4137], ["O", 0.0796, 0.9931, 0.6886], ["O", 0.8859, 0.5776, 0.5421], ["B", 0.7916, 0.5186, 0.5296], ["O", 0.1543, 0.354, 0.1789], ["B", 0.1749, 0.2313, 0.8938], ["B", 0.2357, 0.7645, 0.8619], ["Ta", 0.0215, 0.8602, 0.771], ["B", 0.4905, 0.8996, 0.4094], ["O", 0.2832, 0.4266, 0.675], ["O", 0.0722, 0.1699, 0.3396], ["O", 0.1489, 0.2173, 0.002], ["O", 0.1106, 0.9695, 0.1503], ["B", 0.6672, 0.959, 0.5035], ["O", 0.9802, 0.7665, 0.6481], ["O", 0.5597, 0.9286, 0.4943], ["Ta", 0.0418, 0.2897, 0.0902], ["B", 0.1762, 0.2008, 0.3489], ["O", 0.9843, 0.1495, 0.1491]]}, "notes_on_the_results": {"known_limit": "Against 12 measured cases on GaN and SiC, ten of this method's conduction edges were within about 0.8 eV, as often high as low. MgO's was about 3 eV too low, and that of an oxide of Al and Ti 1.5 eV too high. So a change in the barrier for electrons between insulators was no better than predicting none. "}, "run_times": ["r²SCAN and HSE06 on the channel's crystal in our DFT code (8 atoms): 8 s on 16 vCPUs (Intel Xeon).", "melt, quench and vibrations of the glass with PET-MAD, 6 runs (116 atoms): 1,143 to 2,749 s each on 4 vCPUs (AMD EPYC, Intel Xeon).", "r²SCAN relaxation of the glass in our DFT code, 6 runs (116 atoms): 215 to 746 s each on 16 vCPUs (AMD EPYC, Intel Xeon).", "levels of the glass in our DFT code, once with HSE06 and twice with dielectric-dependent PBE0, 6 runs (116 atoms): 225 to 488 s each on 16 vCPUs (AMD EPYC, Intel Xeon).", "melt and quench of the insulator on the channel with PET-MAD, 10 runs (290 atoms): 1,222 to 2,003 s each on 16 vCPUs (AMD EPYC).", "r²SCAN relaxation of the stack in our DFT code, 10 runs (386 atoms): 206 to 440 s each on 16 vCPUs (AMD EPYC, Intel Xeon)."]}